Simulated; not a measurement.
{"formula": "La3Pd2Zn9", "space_group": "Immm", "property": "plasma frequency and Fermi velocity", "method": {"name": "r²SCAN", "program": "The DFT code and BoltzTraP2 26.3.1", "known_error": "In our tests on 28 metals, its plasma frequencies missed the measured ones by 13% in the median and were mostly too high, most of all in the magnets Fe and FeSn, at 1.7 and 2.6 times the measured."}, "notes": ["BoltzTraP2 interpolated the bands from 901 irreducible k-points. The sums over the Fermi surface are at 300 K, without spin–orbit coupling. The plasma frequency is Drude's, unscreened. All electrons are taken to have one mean free path λ, which isn't calculated. Correlations that make electrons heavier are left out."], "structure": {"cell": {"a": 4.402, "b": 9.093, "c": 13.353}, "sites": [["La", "2a", 0, 0, 0], ["La", "4i", 0, 0, 0.305], ["Pd", "4h", 0, 0.2087, 0.5], ["Zn", "2d", 0.5, 0, 0.5], ["Zn", "8l", 0, 0.2844, 0.1255], ["Zn", "8l", 0, 0.3547, 0.3323]], "relaxed_in": "r²SCAN", "starting_structure": "a calculated one from the Alexandria database"}, "values": {"plasma_frequency_eV": 3.45, "rms_fermi_velocity_1e5_m_per_s": 4.46, "resistivity_times_mean_free_path_1e-16_ohm_m2": 20.0, "lowest_plasma_frequency_eV": 2.69, "highest_plasma_frequency_eV": 4.18, "resistivity_times_mean_free_path_along_best_axis_1e-16_ohm_m2": 14.3, "resistivity_times_mean_free_path_along_worst_axis_1e-16_ohm_m2": 33.0}, "ground_state": {"method": "r²SCAN", "program": "dft", "energy_above_hull_meV_per_atom": 30, "magnetic_order": "none"}, "notes_on_the_results": {"notes": ["The plasma frequency is 4.18 eV along a, 3.32 along c and 2.69 along b, with a root mean square of 3.45. On their own k-mesh, these sums have 0.44 states per eV and atom at the Fermi level.", "The resistivity times λ is 14.3 × 10⁻¹⁶ Ω m² along a, 20.1 along c and 33.0 along b, with a harmonic mean of 20.0."]}, "run_times": {"this_property": ["r²SCAN single point with band energies, 7 runs (14 atoms, 189 k-points): from 13 s (bands at 60 k-points) to 59 s (bands at 901 k-points) on 16 vCPUs, summing to 4.0 min.", "BoltzTraP2, band interpolation and Boltzmann transport, 4 runs (14 atoms, 8 bands): from 3 s (60 irreducible k-points) to 7 s (901 irreducible k-points) on 4 vCPUs (AMD EPYC), summing to 17 s.", "Together these used 66 vCPU-minutes."]}}